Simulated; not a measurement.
{"formula": "Nb12ZnAl3", "space_group": "Pmmm", "property": "orbital make-up of the electronic states", "method": {"name": "r²SCAN, with Löwdin's projections of the states", "program": "our DFT code", "known_error": "In our tests on 61 crystals, our DFT code and VASP agreed within 0.05 eV on a centre and 1 point on a share nine times in ten, but another choice of orbitals often changes a share by 10 to 60% of itself, and typically moves a centre by 0.1 eV, or by 0.3 for an early metal's d and 0.7 for a metal's p."}, "notes": ["Our DFT code projects the states on free atoms' orbitals, made orthogonal by Löwdin's method, and our own script averages over energy, so counts and shares are approximate.", "A shell's centre is the mean energy of the middle 80% of its filled states, over all its element's atoms, and its marks are the means around their 10% and 90% points. Its count includes its share of the bonds, so a formally empty shell has one too.", "In our tests against measurement (in arXiv:1505.05245 and arXiv:2007.11150), r²SCAN put the d states of Zn and Cd 1.6 to 3.2 eV too high.", "Energies are from the Fermi level, and states are counted down to −17 eV. A shell may have gaps between its marks, so its centre is a mean and needn't be a level. Weight in a distant band can pull a mark far out, and the centre too.", "Densities of states are of both spins, and are converged to about 5%, except beside narrow peaks and in dips. Those at the Fermi level are averaged over about 0.1 eV, so beside a steep edge they take in its tail.", "The rest of the states lies in shells that aren't named, such as most elements' outer s, or in no orbital, as between the atoms. Most metals' empty p shells aren't projected on, so their neighbours' counts and shares take in part of that weight."], "structure": {"cell": {"a": 5.174, "b": 5.183, "c": 10.334}, "sites": [["Nb", "2i", 0.2521, 0, 0], ["Nb", "2j", 0.2464, 0, 0.5], ["Nb", "2r", 0, 0.5, 0.1241], ["Nb", "2r", 0, 0.5, 0.3717], ["Nb", "4v", 0.5, 0.2469, 0.2491], ["Zn", "1f", 0.5, 0.5, 0], ["Al", "1h", 0.5, 0.5, 0.5], ["Al", "2q", 0, 0, 0.2504]], "relaxed_in": "r²SCAN", "starting_structure": "a calculated one from the Alexandria database"}, "values": {"filled_shells": {"Nb 4d": {"electrons_per_atom": 4.3, "centre_eV": -1.86, "lower_mark_eV": -3.9, "upper_mark_eV": -0.3}, "Zn 3d": {"electrons_per_atom": 9.9, "centre_eV": -7.1, "lower_mark_eV": -7.1, "upper_mark_eV": -7.0}, "Al 3p": {"electrons_per_atom": 2.2, "centre_eV": -2.54, "lower_mark_eV": -4.2, "upper_mark_eV": -0.7}}, "states_at_the_fermi_level_per_eV_per_atom": 1.27, "mean_states_per_eV_per_atom_in_ranges_from_the_fermi_level": {"−1.5 to 0 eV": 0.96, "−0.3 to 0 eV": 1.08, "0 to 0.3 eV": 1.5, "0 to 1.5 eV": 0.63}, "shares_at_the_fermi_level_percent": {"Nb 4d": 84, "Al 3p": 6, "the rest": 10}, "states_at_the_fermi_level_per_eV_per_atom_of_its_element": {"Nb 4d": 1.42, "Zn 3d": 0.045, "Al 3p": 0.37}}, "ground_state": {"method": "r²SCAN", "program": "our DFT code", "energy_above_hull_meV_per_atom": 46, "magnetic_order": "none"}, "notes_on_the_results": {"notes": ["Within 1.5 eV of the Fermi level the density of states, per eV and atom and averaged over about 0.1 eV, is highest (1.52) at +0.15 eV. It stays above half of that from −0.62 to +0.38 eV. Within 1.5 eV of the Fermi level it is lowest (0.27) at +0.70 eV."]}, "run_times": {"this_property": ["Our DFT code, r²SCAN single point with density of states (16 atoms, 196 k-points, 1,183-point k-mesh for the density of states): 72 s on 16 vCPUs (Intel Xeon)."]}}